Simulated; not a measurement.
{"material": "amorphous Si₈₄Na₁₆ oxide", "nominal_atomic_percent": {"Na": 5.8, "O": 63.77, "Si": 30.43}, "how_its_cells_were_made": "The learned potential PET-MAD-S 1.6 cooled 6 melts of about 102 atoms (starting temperature 4300 to 4500 K) at 94 to 98 K/ps, with its pressure corrected to DFT's, to 45% of their starting temperature, and then to 300 K in a few ps. VASP, in r²SCAN+rVV10 without spin, then relaxed each glass's atoms and volume at 0 K. Springs kept the hot anions from pairing. So fast a quench leaves more disorder than a real glass has, and the composition may really crystallise or unmix.", "cell": "Number 5 of 6. One cell's values scatter about the glass's.", "atoms_in_the_cell": {"Na": 6, "O": 65, "Si": 31}, "structure": {"method": "A learned potential's quench, last relaxed in r²SCAN+rVV10 by our DFT code.", "cubic_cell_side_angstrom": 11.32, "positions_angstrom": {"Na": [[5.22, 2.44, 3.18], [8.74, 2.92, 3.76], [9.21, 5.83, 5.66], [0.03, 8.63, 7.72], [0.31, 1.38, 8.44], [7.15, 5.5, 2.8]], "O": [[3.23, 6.77, 1.92], [8.36, 3.78, 0.03], [1.31, 5.02, 2.29], [2.64, 10.71, 10.63], [3.45, 4.37, 0.79], [10.69, 7.07, 0.38], [10.98, 3.85, 4.03], [7.79, 9.85, 2.59], [9.11, 0.32, 0.95], [3.53, 2.9, 7.08], [1.21, 0.31, 4.03], [5.56, 7.25, 8.54], [10.24, 2.2, 10.64], [7.4, 4.46, 4.75], [9.47, 0.02, 9.59], [0.21, 0.09, 11.27], [5.31, 10.87, 0.96], [3.84, 10.33, 5.46], [6.67, 1.67, 11.29], [3.21, 1.98, 4.41], [10.48, 3.59, 1.56], [9.61, 7.77, 6.72], [6.0, 9.23, 4.41], [8.45, 1.03, 5.62], [0.7, 10.4, 8.81], [3.59, 9.35, 2.44], [7.91, 7.38, 3.72], [10.67, 4.77, 10.51], [3.08, 0.61, 2.12], [8.18, 9.7, 7.94], [1.83, 0.25, 6.6], [5.13, 0.06, 3.44], [9.62, 0.01, 3.49], [1.1, 8.24, 2.24], [6.08, 0.18, 5.93], [7.46, 0.84, 8.11], [0.82, 8.97, 11.07], [6.55, 2.73, 6.53], [10.84, 4.57, 6.58], [4.22, 3.83, 9.52], [2.06, 8.93, 6.51], [4.39, 8.9, 10.15], [1.78, 6.48, 6.63], [10.2, 9.36, 1.65], [4.3, 7.36, 6.21], [5.97, 5.36, 6.8], [4.56, 6.25, 10.71], [0.43, 6.64, 9.05], [3.68, 10.31, 8.08], [4.9, 0.29, 9.85], [0.24, 2.09, 5.84], [1.95, 4.04, 5.29], [2.17, 2.05, 9.24], [2.95, 7.11, 8.82], [8.41, 9.66, 5.23], [2.59, 7.65, 4.29], [6.93, 7.85, 6.49], [10.69, 10.94, 5.83], [7.15, 10.58, 10.3], [4.74, 3.91, 5.0], [1.34, 2.44, 2.52], [2.03, 4.59, 8.44], [7.1, 3.03, 2.23], [1.66, 5.99, 11.21], [5.92, 4.2, 0.19]], "Si": [[4.34, 7.39, 9.59], [6.23, 4.15, 5.74], [2.95, 3.23, 8.62], [3.87, 10.38, 9.67], [4.52, 4.62, 10.88], [2.84, 10.32, 6.74], [1.08, 10.4, 10.32], [9.95, 3.62, 0.02], [0.33, 3.75, 5.56], [7.11, 1.24, 6.58], [0.04, 8.43, 1.03], [2.72, 7.57, 5.89], [0.39, 3.74, 2.59], [8.32, 8.62, 6.74], [9.19, 10.52, 2.12], [1.78, 6.14, 8.23], [5.68, 6.94, 6.98], [7.02, 3.11, 0.66], [10.06, 0.64, 10.97], [2.64, 8.05, 2.73], [9.29, 11.08, 5.05], [5.28, 10.6, 4.86], [2.21, 1.34, 3.27], [4.25, 10.8, 2.17], [0.17, 6.16, 10.6], [7.48, 8.85, 3.85], [3.33, 3.23, 5.52], [2.43, 5.54, 1.23], [0.68, 0.58, 5.54], [8.04, 10.92, 8.98], [6.03, 0.23, 10.98]]}}, "density": {"method": "The volume that VASP's r²SCAN+rVV10 gave after the learned potential's quench.", "known_error": "It was 4% from the measured density (root mean square) in 45 oxide glasses and dense films.", "g_per_cm3": 2.35}, "thermal_conductivity": {"method": "Calculated by the harmonic theory of Allen and Feldman, in r²SCAN+rVV10 without spin, by our plane-wave PAW DFT code. That relaxed the cell's atoms again at its volume, to 0.003 eV/Å, and found its force constants by perturbation theory, at 500 eV and Γ. They were interpolated to 4×4×4 wavevectors, with the long-ranged forces of the Born charges. A mode's diffusivity sums its couplings to the others by the heat flux, and we gave that sum's delta function a Gaussian's standard deviation of 1.4 meV, which is four spacings of the lower half of the modes. The modes have Bose–Einstein statistics, and the structure is frozen at every temperature. Anharmonicity, the long free paths of sound waves, any electrons' heat and a film's interfaces are left out.", "known_error": "It usually reads low, and it failed its check on films. For about 55 bulk oxide glasses at room temperature, it gave a median 0.8 of the measured value, and 0.65 to 1.1 for eight in ten. About a quarter of those were measured as diffusivities, which we multiplied by our own heat capacities. For 19 oxide and nitride films the median was 0.8 too, but that range was 0.5 to 1.6, and it predicted the changes between one laboratory's films no better than assuming none. In–Zn and In–Ga–Zn oxides read 0.45 to 0.75, and no oxide of Hf or Zr could be checked. Other temperatures are nearly unchecked, and the cold values can be much lower still, as Si₃N₄'s was at 100 K.", "at_300_k_w_per_m_k": 0.924, "along_x_y_and_z_at_300_k_w_per_m_k": [0.916, 0.921, 0.933], "by_temperature_w_per_m_k": {"100 K": 0.471, "150 K": 0.649, "200 K": 0.771, "250 K": 0.858, "300 K": 0.924, "400 K": 1.01, "500 K": 1.07, "600 K": 1.11}}, "dielectric_response": {"method": "Perturbation theory in r²SCAN+rVV10 by our DFT code, on a shifted 2×2×2 mesh, with the ions' part from the harmonic modes at Γ. One soft mode can dominate that part in a cell.", "known_error": "These weren't themselves checked against measurements. In 356 oxide cells both constants were a median 2% above those of a method in VASP, whose static constant erred by about 25% against measured oxides. That one was 1.6 to 1.8 times too high for five of nine films with much La or Zr, and only 0.4 to 0.6 of the four highest measured constants, those of Nb₂O₅, SrTa₂O₆, LaLuO₃ and a bismuth borate.", "electronic_dielectric_constant": 2.22, "static_dielectric_constant": 4.6, "mean_born_charges_e": {"Na": 1.08, "O": -1.62, "Si": 3.19}}, "run_times": ["r²SCAN+rVV10 relaxation, perturbation theory with a field and Allen–Feldman sums in our DFT code (102 atoms): 418 s on 16 vCPUs (AMD EPYC)."]}